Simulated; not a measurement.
{"material": "amorphous Hf₇₃Al₂₇ oxide", "family": "amorphous high-κ oxides", "design": {"base": "Hf", "second": "Al", "second_percent": 27, "third": null, "third_percent": 0, "fourth": null, "fourth_percent": 0, "nitrogen": 0}, "nominal_atomic_percent": {"Al": 9.42, "Hf": 25.48, "O": 65.1}, "method": "One cell of this glass, which learned potentials quenched from the melt and DFT then relaxed. One cell's values scatter about the glass's. Springs kept the hot anions from pairing. So fast a quench leaves more disorder than a real glass has, and the composition may really crystallise or unmix. VASP then calculated the cells in r²SCAN+rVV10 at one k-point, without spin. A cell counts as relaxed if no force is over 0.15 eV/Å. A learned potential proposes how the ions follow a strain or a field, and directions in which it slides are pinned. That can leave one cell's modulus a fifth too high. The moduli are Voigt's averages, an upper bound. Neighbours are counted within 1.32 times the cation's usual distance to its three nearest anions, and their means are over the cations. The mean bond length averages each kind of bond's median. The formation energy is from the elements' crystals and molecules, whose runs had their own cutoff and k-meshes, with no correction. The electrons' responses are plain r²SCAN's. The spectrum is of independent electrons on a finer mesh, with the empty bands raised by HSE06's shift. Tauc's line is fitted where α is 30,000 to 200,000 per cm, and no gap is given where it ends well below the cells' lowest transitions. The index is at 633 nm, from ε∞ in a finite field, with that spectrum's dispersion.", "check_against_measurements": {"summary": "Against measurements on dense films and bulk glasses of oxides and oxynitrides, this method's mean error, and its root-mean-square error in a change, were: density 1% low and 5% (45 cases); Young's modulus 18% low and 21% (29 cases); index 1% high and 3% (34 cases); dielectric constant κ 3% low and 37% (76 cases); Tauc gap 13% low and 23% (31 cases, and 1 with no value). Over amorphous materials of all sorts, they were 1% high and 2% for 50 bond lengths, and 1% high and 13% for 53 coordination numbers. No formation energy or thermal conductivity was compared.", "properties": {"density": {"bar": "met", "least_change_taken_as_resolved": "12%"}, "Young's modulus": {"bar": "missed, with an error in a change of 21% (23% among films), against a bar of 11% and 64% for predicting no change", "least_change_taken_as_resolved": "26%"}, "refractive index": {"bar": "missed, with an error in a change of 4.1% among films, against a bar of 3.5% and 19% for predicting no change", "least_change_taken_as_resolved": "7%"}, "dielectric constant κ": {"bar": "missed, with an error in a change of 37% (45% among films), against a bar of 15% and 90% for predicting no change", "least_change_taken_as_resolved": "57%"}, "Tauc gap": {"bar": "missed, with an error in a change of 23%, against a bar of 9% and 39% for predicting no change", "least_change_taken_as_resolved": "26%"}, "mean bond length": {"bar": "missed, with an error in a change of 2.7% among films, against a bar of 2% and 22% for predicting no change", "least_change_taken_as_resolved": "4%"}, "mean coordination number": {"bar": "missed, with an error in a change of 13% (15% among films), against a bar of 10% and 69% for predicting no change", "least_change_taken_as_resolved": "17%"}}}, "atoms_in_the_cell": {"Al": 8, "Hf": 26, "O": 64}, "density_g_per_cm3": 8.145, "youngs_modulus_gpa": 142.122, "mean_coordination": 5.824, "mean_bond_length_angstrom": 2.039, "formation_energy_ev_per_atom": -3.606, "static_dielectric_constant": 14.312, "refractive_index": 1.998, "tauc_gap_ev": 5.384, "bulk_modulus_gpa": 140.49, "shear_modulus_gpa": 53.373, "electronic_dielectric_constant": 3.887, "hse06_gap_between_levels_at_gamma_ev": 4.718, "failures": [], "structure_from_the_learned_potential": {"cubic_cell_side_angstrom": 10.634, "positions_angstrom": {"Al": [[10.059, 8.893, 8.871], [6.577, 0.212, 3.59], [9.346, 3.995, 8.225], [9.117, 2.127, 4.359], [4.545, 6.122, 6.483], [0.844, 9.777, 3.699], [0.534, 5.65, 3.637], [4.066, 2.997, 6.299]], "Hf": [[3.006, 5.623, 1.573], [0.693, 1.697, 7.183], [7.25, 9.033, 0.648], [0.099, 8.027, 1.09], [3.271, 0.277, 5.031], [1.666, 4.774, 6.236], [3.313, 0.372, 8.522], [1.019, 0.566, 0.118], [1.591, 2.666, 3.123], [6.637, 5.401, 1.165], [3.346, 7.678, 4.199], [5.786, 9.387, 6.536], [5.56, 1.536, 0.417], [4.29, 4.095, 9.542], [9.937, 3.293, 1.087], [8.001, 6.921, 6.836], [1.065, 7.742, 6.626], [8.311, 0.737, 9.325], [0.857, 5.709, 9.741], [6.504, 2.134, 7.192], [4.926, 2.949, 3.423], [8.964, 10.24, 6.035], [3.584, 9.408, 1.43], [7.15, 5.074, 4.435], [5.251, 7.5, 9.368], [8.43, 8.014, 3.561]], "O": [[8.356, 3.62, 4.747], [7.255, 0.166, 7.086], [2.497, 4.57, 10.297], [1.317, 9.477, 1.99], [2.812, 6.81, 6.156], [3.74, 4.668, 5.738], [1.463, 1.278, 8.99], [9.862, 9.43, 4.292], [1.278, 2.161, 1.216], [1.752, 8.855, 4.957], [9.701, 1.614, 10.513], [3.551, 9.566, 3.494], [7.275, 0.41, 0.534], [4.442, 9.271, 8.147], [10.192, 4.203, 9.809], [0.052, 3.615, 7.166], [3.941, 7.424, 2.215], [10.118, 1.307, 5.603], [10.039, 2.31, 2.9], [6.868, 9.338, 2.745], [2.262, 6.13, 3.444], [0.973, 3.988, 4.486], [6.304, 5.718, 6.114], [4.537, 1.117, 6.904], [8.242, 9.339, 9.465], [5.75, 2.949, 5.317], [5.7, 4.7, 2.974], [6.505, 7.857, 7.829], [1.131, 8.765, 8.254], [0.382, 6.202, 5.399], [5.176, 8.972, 0.198], [4.419, 5.986, 8.299], [4.188, 0.638, 1.57], [3.288, 3.675, 2.395], [5.351, 10.561, 4.87], [5.124, 3.487, 7.776], [8.569, 5.482, 7.933], [6.363, 1.37, 9.116], [8.202, 4.217, 1.192], [4.899, 7.789, 5.501], [1.758, 6.89, 0.601], [10.301, 7.044, 2.887], [1.561, 0.734, 3.893], [1.204, 5.974, 7.874], [7.531, 8.786, 5.454], [7.964, 0.783, 4.51], [10.156, 7.23, 9.917], [9.843, 0.171, 7.907], [8.305, 2.585, 8.034], [2.41, 2.932, 7.002], [8.884, 8.543, 1.61], [5.671, 3.557, 0.34], [3.383, 2.228, 4.584], [9.559, 8.313, 7.099], [6.195, 1.695, 2.617], [7.33, 6.469, 2.744], [0.641, 4.618, 2.012], [6.903, 7.032, 10.534], [3.972, 1.961, 9.708], [2.707, 10.083, 10.331], [4.681, 5.828, 0.231], [10.498, 9.652, 10.469], [2.16, 0.267, 6.715], [8.517, 6.464, 4.94]]}}, "structure_relaxed_by_dft": {"cubic_cell_side_angstrom": 10.623, "positions_angstrom": {"Al": [[10.053, 8.88, 8.868], [6.565, 0.217, 3.586], [9.337, 3.988, 8.216], [9.103, 2.115, 4.357], [4.535, 6.113, 6.469], [0.852, 9.755, 3.705], [0.522, 5.645, 3.634], [4.068, 2.99, 6.281]], "Hf": [[2.991, 5.61, 1.573], [0.697, 1.699, 7.177], [7.245, 9.021, 0.652], [0.095, 8.018, 1.09], [3.267, 0.265, 5.03], [1.666, 4.777, 6.22], [3.296, 0.366, 8.514], [0.999, 0.581, 0.112], [1.587, 2.655, 3.124], [6.618, 5.398, 1.166], [3.363, 7.664, 4.18], [5.79, 9.384, 6.547], [5.556, 1.532, 0.408], [4.276, 4.081, 9.527], [9.928, 3.289, 1.082], [7.987, 6.912, 6.821], [1.068, 7.737, 6.623], [8.293, 0.727, 9.305], [0.856, 5.705, 9.724], [6.498, 2.132, 7.172], [4.916, 2.937, 3.412], [8.967, 10.219, 6.038], [3.578, 9.408, 1.43], [7.146, 5.07, 4.419], [5.234, 7.492, 9.36], [8.415, 8.008, 3.559]], "O": [[8.346, 3.608, 4.754], [7.266, 0.166, 7.096], [2.488, 4.562, 10.279], [1.328, 9.445, 2.001], [2.809, 6.782, 6.133], [3.748, 4.656, 5.707], [1.465, 1.296, 8.981], [9.868, 9.398, 4.307], [1.276, 2.166, 1.219], [1.783, 8.856, 4.966], [9.69, 1.612, 10.494], [3.558, 9.551, 3.484], [7.273, 0.409, 0.52], [4.438, 9.261, 8.146], [10.174, 4.204, 9.8], [0.061, 3.621, 7.162], [3.948, 7.408, 2.203], [10.105, 1.304, 5.6], [10.022, 2.307, 2.898], [6.844, 9.33, 2.742], [2.242, 6.137, 3.431], [0.969, 3.986, 4.476], [6.291, 5.734, 6.088], [4.531, 1.109, 6.897], [8.245, 9.319, 9.453], [5.743, 2.93, 5.301], [5.697, 4.69, 2.969], [6.501, 7.851, 7.835], [1.149, 8.761, 8.258], [0.377, 6.208, 5.388], [5.166, 8.98, 0.194], [4.412, 5.977, 8.283], [4.174, 0.657, 1.587], [3.279, 3.674, 2.396], [5.35, 10.557, 4.869], [5.121, 3.483, 7.76], [8.542, 5.465, 7.921], [6.345, 1.366, 9.095], [8.196, 4.223, 1.215], [4.885, 7.806, 5.52], [1.751, 6.878, 0.594], [10.263, 7.02, 2.872], [1.56, 0.726, 3.892], [1.2, 5.981, 7.856], [7.523, 8.769, 5.46], [7.957, 0.767, 4.51], [10.139, 7.224, 9.907], [9.85, 0.156, 7.902], [8.301, 2.574, 8.026], [2.418, 2.936, 6.989], [8.886, 8.582, 1.629], [5.677, 3.548, 0.332], [3.377, 2.215, 4.577], [9.558, 8.294, 7.095], [6.204, 1.697, 2.606], [7.298, 6.483, 2.739], [0.646, 4.613, 2.0], [6.886, 7.035, 10.531], [3.964, 1.961, 9.698], [2.703, 10.089, 10.325], [4.671, 5.81, 0.226], [10.492, 9.638, 10.464], [2.149, 0.272, 6.712], [8.511, 6.45, 4.928]]}}, "run_times": ["melt and quench on the learned potential PET-MAD-S 1.6, 6 runs (98 to 103 atoms): 4,710 to 4,910 s each on 4 vCPUs (AMD EPYC).", "r²SCAN+rVV10 relaxation in VASP, 6 runs (98 to 103 atoms): 224 to 498 s each on 16 vCPUs (AMD EPYC, Intel Xeon).", "r²SCAN response to a field in VASP, 4 runs (98 to 103 atoms): 670 to 1,364 s each on 16 vCPUs (AMD EPYC, Intel Xeon).", "r²SCAN+rVV10 force constants in VASP, 4 runs (98 to 103 atoms): 366 to 830 s each on 16 vCPUs (AMD EPYC).", "r²SCAN+rVV10 elastic constants in VASP, 6 runs (98 to 103 atoms): 756 to 1,774 s each on 16 vCPUs (AMD EPYC, Intel Xeon).", "HSE06 levels in VASP, 4 runs (98 to 103 atoms): 146 to 325 s each on 16 vCPUs (AMD EPYC, Intel Xeon).", "r²SCAN optical spectrum in VASP, 4 runs (98 to 103 atoms): 541 to 836 s each on 16 vCPUs (AMD EPYC, Intel Xeon)."]}